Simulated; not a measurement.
{"formula": "Rb2AgYCl6", "space_group": "P2_1/c", "property": "effective masses", "method": {"name": "r²SCAN+rVV10 without spin–orbit coupling or phonons, as the bare bands' conductivity masses, averaged over each edge's carriers at 300 K", "program": "The DFT code and BoltzTraP2 26.3.1", "known_error": "In our tests against HSE06 with spin–orbit coupling, r²SCAN's mean masses were 8% off for the electrons of 12 semiconductors and 13% off for the holes of nine, which were mostly too light."}, "notes": ["A carrier's mass is the harmonic mean over directions.", "The distance to the next band is the least at one k-point, among the states within 0.1 eV of the edge.", "Coordinates of k are in the reciprocal axes of the conventional cell.", "The remaining notes are on the crystal's structure and ground state.", "r²SCAN+rVV10 puts Cu's and Ag's filled d levels too high, so such a compound's gap is typically 1 to 2 eV too narrow, and can close."], "caution": "Some of these results are doubtful; see the notes after them.", "values": {"electron_mass_mₑ": 0.84, "electron_masses_by_direction_mₑ": {"at 13° from the normal to the bc plane": 0.81, "along b": 0.83, "at 13° from c": 0.89}, "electron_density_of_states_mass_mₑ": 1.3, "effective_density_of_conduction_states_at_300_K_per_cm3": 3.7e+19, "conduction_bottom_at": "zone-boundary point k = (0.5, 0.5, −0.5)", "distance_to_the_next_conduction_band_eV": 0.0, "hole_mass_mₑ": 1.9, "hole_masses_by_direction_mₑ": {"normal to the ab plane": 1.3, "along b": 2.4, "along a": 2.5}, "hole_density_of_states_mass_mₑ": 7.4, "effective_density_of_valence_states_at_300_K_per_cm3": 5.1e+20, "valence_top_at": "zone-boundary point k = (0.5, 0, 0)", "distance_to_the_next_valence_band_eV": 0.0}, "structure": {"cell": {"a": 7.276, "b": 7.488, "c": 12.702, "beta": 124.36}, "sites": [["Rb", "4e", 0.2329, 0.0561, 0.7494], ["Ag", "2a", 0, 0, 0], ["Y", "2d", 0.5, 0, 0.5], ["Cl", "4e", 0.1719, 0.1989, 0.4649], ["Cl", "4e", 0.2708, 0.7093, 0.4679], ["Cl", "4e", 0.3211, 0.0067, 0.2537]], "relaxed_in": "r²SCAN+rVV10", "starting_structure": "a calculated one from the Alexandria database"}, "ground_state": {"method": "r²SCAN+rVV10", "program": "dft", "energy_above_hull_meV_per_atom": 10, "magnetic_order": "none"}, "notes_on_the_results": {"notes": ["Two bands meet at the conduction bottom, to within 5 meV.", "HSE06 puts the valence top at zone-boundary point k = (0, 0.5, 0.5), so the holes' masses may differ from these.", "The remaining notes are on the crystal's structure and ground state.", "Learned potentials relaxed some other structures of this formula and put them higher, and DFT didn't calculate them, so one may still be lower."]}, "run_times": {"this_property": ["r²SCAN+rVV10 single point with band energies, 6 runs (20 atoms, 24 k-points): from 8 s (bands at 23 k-points) to 62 s (bands at 260 k-points) on 16 vCPUs, summing to 3.7 min.", "BoltzTraP2, band interpolation and Boltzmann transport (20 atoms, 8 bands, 509 irreducible k-points): 13 s on 4 vCPUs (Intel Xeon).", "Together these used 60 vCPU-minutes."]}}